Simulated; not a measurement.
{"formula": "Pu3Zn22", "space_group": "I4_1/amd", "property": "electric field gradients and quadrupole couplings", "method": {"name": "r²SCAN", "program": "dft", "known_error": "In our tests on 74 crystals, none a known magnet or with a U, 83 quadrupole couplings lay typically 10% from the measured ones, but small ones can be far off, and in four salts with nearly degenerate d orbitals Fe's Mössbauer splittings were mostly 1.6 to 3 times too large."}, "notes": ["The gradients are for atoms at rest. Vzz is the tensor's principal value of largest size. A coupling is the size of eQVzz/h, for the isotope's tabulated quadrupole moment Q (Stone, IAEA, INDC(NDS)-0833, 2021). A site's number counts its element's sites in the structure's order.", "Spin–orbit coupling is left out, which can move the gradients at and beside Pu. In our tests it moved some heavy elements' by next to nothing, and Bi's in Bi₂Se₃ by over half.", "The remaining notes are on the crystal's structure and ground state.", "A partly filled 5f shell has several states in r²SCAN, and a calculation can end in one that is up to 0.1 eV per atom above the lowest, with another gap and another ranking of the magnetic orders. In our tests, r²SCAN's volumes for metals with moments on plutonium ran from 6% too small to 10% too large.", "The ground state's moments on plutonium are the spins alone, without the orbital moments that spin–orbit coupling brings. The real moments on plutonium, and their order, may be quite different, and in many such metals they vanish.", "Spin–orbit coupling, which is left out, splits the 5f bands of plutonium, and DFT can miss strong correlation in them, so the real states at the Fermi level may be quite different.", "r²SCAN can give a metal moments that are too large, or that the real one lacks, and can choose the wrong order."], "caution": "Some of these results are doubtful; see the notes after them.", "structure": {"origin_choice": 2, "cell": {"a": 8.742, "c": 20.95}, "sites": [["Pu", "4a", 0, 0.75, 0.125], ["Pu", "8e", 0, 0.25, 0.2528], ["Zn", "8c", 0, 0, 0], ["Zn", "16h", 0, 0.0274, 0.3762], ["Zn", "16h", 0, 0.0973, 0.7381], ["Zn", "16h", 0, 0.1016, 0.1172], ["Zn", "32i", 0.2327, 0.008, 0.1889]], "relaxed_in": "r²SCAN", "starting_structure": "a measured one from the Crystallography Open Database"}, "values": {"sites": {"Pu1": {"Vzz_1e21_V_per_m2": null}, "Pu2": {"Vzz_1e21_V_per_m2": null}, "Zn1": {"Vzz_1e21_V_per_m2": 2.03, "asymmetry": 0.99, "isotope": "67Zn", "quadrupole_coupling_size_MHz": 5.98, "highest_NQR_line_MHz": 1.58}, "Zn2": {"Vzz_1e21_V_per_m2": -2.45, "asymmetry": 0.78, "Vzz_axis": "at 58° to its shortest bond (to Zn)", "isotope": "67Zn", "quadrupole_coupling_size_MHz": 7.24, "highest_NQR_line_MHz": 1.99}, "Zn3": {"Vzz_1e21_V_per_m2": 2.91, "asymmetry": 0.94, "isotope": "67Zn", "quadrupole_coupling_size_MHz": 8.59, "highest_NQR_line_MHz": 2.3}, "Zn4": {"Vzz_1e21_V_per_m2": -2.82, "asymmetry": 0.44, "isotope": "67Zn", "quadrupole_coupling_size_MHz": 8.31, "highest_NQR_line_MHz": 2.41}, "Zn5": {"Vzz_1e21_V_per_m2": 1.52, "asymmetry": 0.83, "isotope": "67Zn", "quadrupole_coupling_size_MHz": 4.47, "highest_NQR_line_MHz": 1.22}}}, "ground_state": {"method": "r²SCAN", "program": "dft", "energy_above_hull_meV_per_atom": 0, "magnetic_order": "antiferromagnetic"}, "notes_on_the_results": {"notes": ["In 10²¹ V/m², Vzz comes out as +13.7 (asymmetry 0.05) at Pu1 and +17.2 (asymmetry 0.64) at Pu2. That isn't given as a value, since the f shell may be partly filled, and this calculation can't be relied on for which of its orbitals are filled.", "At Zn1, a coarser mesh of k-points changes the gradient by 7%.", "At Zn5, a coarser mesh of k-points changes the gradient by 7%.", "The gradients are those of the magnetic state, whose order, uneven filling of the orbitals or slight distortion can give a site a gradient or an asymmetry that the structure's symmetry forbids. Where it makes a site's atoms differ, the largest is given. Vzz runs from −2.45 to −2.18 at Zn2, from −2.82 to −2.57 at Zn4, from +1.38 to +1.52 at Zn5 and from +14.2 to +17.2 at Pu2. An NQR line leaves out the hyperfine field of that order, which would split it.", "Where the asymmetry is near 1, Vzz's sign and axis say little."]}, "run_times": {"this_property": ["r²SCAN single point with electric field gradients (100 atoms, 72 k-points, spin-polarised): 20 min on 32 vCPUs (Intel Xeon).", "r²SCAN single point with electric field gradients (100 atoms, 32 k-points, spin-polarised): 27 min on 16 vCPUs (Intel Xeon).", "Together these used 17 vCPU-hours."]}}